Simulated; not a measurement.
{"formula": "Dy2Rh3Si5", "space_group": "C2/c", "property": "optical response and colour of a metal", "method": {"name": "r²SCAN", "program": "our DFT code", "known_error": "In our tests on 21 metals, its reflectance near 633 nm missed the measured one by 4 percentage points in the median, but by 19 to 28 in copper, TiN and AuAl₂, and in an earlier test by 38 in VN."}, "notes": ["The spectrum is that of independent particles, without local fields or spin–orbit coupling. The free electrons' damping isn't calculated, but taken as 0.1 eV. The transitions between bands are smeared by 0.1 eV, and their lifetimes, which would smooth peaks and dips, are left out.", "A reflectance is a flat surface's at normal incidence, and the colour is that of its mirror reflection in daylight. They and ε are means over polarisations. The film is free-standing and has that mean ε, and the sunlight is AM1.5G. The sphere is far smaller than the wavelength, and a value for a range is a mean over photon energy.", "The 4f electrons of Dy are held in the core, so every transition from or to them is missing.", "The lowest plasmon is taken as the first energy at which ε₁ rises through zero with an ε₂ under 2, or under 5 if that zero is sharp. The strongest peak of energy loss can lie far higher. Over 8 eV ε₁ often grazes zero, so the plasmon can be many eV wide, and another zero could have counted. Its energy hasn't been tested against measurement.", "The remaining notes are on the crystal's structure and ground state.", "Dy is calculated as trivalent, with its 4f electrons held in the core, so their moment and levels are left out. Its PAW file is pslibrary's, regenerated with an added f projector that was set by agreement with VASP."], "structure": {"cell": {"a": 11.056, "b": 11.754, "c": 5.654, "beta": 118.2}, "sites": [["Dy", "8f", 0.2325, 0.1341, 0.2382], ["Rh", "4e", 0, 0.5021, 0.25], ["Rh", "8f", 0.1009, 0.1396, 0.6264], ["Si", "4e", 0, 0.0116, 0.25], ["Si", "4e", 0, 0.2759, 0.25], ["Si", "4e", 0, 0.7109, 0.25], ["Si", "8f", 0.1614, 0.3955, 0.1609]], "relaxed_in": "r²SCAN", "starting_structure": "a calculated one from the Materials Project"}, "values": {"unscreened_plasma_energy_of_free_electrons_eV": 2.33, "least_unscreened_plasma_energy_over_polarisations_eV": 2.19, "polarisation_of_plasmon_and_onset": "in the direction in which the crystal conducts best", "lowest_plasmon_eV": 18.4, "interband_onset_eV": null, "reflectance_percent": {"450 nm": 41, "550 nm": 44, "633 nm": 46, "650 nm": 47}, "permittivity_at_633_nm": {"ε1": 4.4, "ε2": 16}, "interband_ε2": {"0.5 eV": 57, "0.75 eV": 36, "1 eV": 28, "1.25 eV": 26, "1.5 eV": 19, "2 eV": 15, "3 eV": 13, "5 eV": 11}, "colour_CIELAB": {"L*": 72, "a*": 0, "b*": 3, "C*": 3}, "sunlight_absorbed_by_an_opaque_piece_percent": 49, "daylight_through_a_10_nm_film_percent": 30, "width_of_hyperbolic_range_eV": 0.0, "absorption_of_a_small_sphere_in_water_um2_per_um3": {"400 to 700 nm": 14, "700 to 1350 nm": 6.0}, "mean_interband_ε2_from_800_to_2500_nm": 31}, "ground_state": {"method": "r²SCAN", "program": "our DFT code", "energy_above_hull_meV_per_atom": 0, "magnetic_order_without_4f_moments": "none"}, "notes_on_the_results": {"notes": ["The free electrons' plasma energy is 2.33 eV (2.5 along b, 2.3 at 8° from c and 2.2 nearly perpendicular to the bc plane). The plasmon is given for light polarised in the direction in which the crystal conducts best. That polarisation's ε₁ first rises through zero at 1.50 eV, but with an ε₂ of 16 that is too damped to count as a plasmon. The lowest zero that is sharp, or has little loss, is the plasmon at 18.40 eV.", "For light polarised in the direction in which the crystal conducts best, the ε₂ of the transitions between bands is already over 1 at 0.3 eV, the lowest energy that is looked at, so no onset is given. A clear window, in which it stays under 1 just above the plasmon, is looked for only where the plasmon lies under 5 eV.", "At 633 nm, depending on the polarisation, the reflectance runs from 43 to 50%, a contrast of 6 points by the unrounded values.", "The absorption of a small sphere of it in water has no strong, clear peak between 0.5 and 5 eV, but rises to 45 μm² per μm³ by 5 eV. The sphere's plasmon needs ε₁ near −3.5 and a small ε₂.", "From 4.94 eV to 6.92 eV, ε₁ is negative for one polarisation and positive for another, and that is the widest of several such stretches. But to count as hyperbolic it has to be larger in size than ε₂ in both, and no such range is 0.05 eV wide. Within that stretch it comes nearest at 6.23 eV, where ε is −1.1 + 8.5i along b and 1.1 + 8.5i at 5° from c."]}, "run_times": {"this_property": ["Our DFT code, r²SCAN single point with independent-particle optics (20 atoms, 192 k-points, 48-point k-mesh for the optics, 241 bands, k·p interpolation between the k-points): 61 s on 16 vCPUs (AMD EPYC)."]}}